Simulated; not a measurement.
{"formula": "Ca2Ir4GaP3", "space_group": "P-4m2", "property": "Bader charges", "method": {"name": "r²SCAN, with Bader's analysis of the density", "program": "our DFT code", "known_error": "In our tests on over 100 crystals, our DFT code's and VASP's mean charges of an element differed by 0.01 e in the median, and by about 0.3 e at most, in perchlorates, where our DFT code's match a calculation with all the electrons."}, "notes": ["Sites are numbered by element in the order of the structure's list, and are given only where an element's atoms differ by 0.05 e or more.", "A Bader charge is not an oxidation state: in a salt it's usually smaller, and in an alloy it also counts how the atoms share the space.", "Our own script averages the atoms' charges, and gives any maximum of the density on a bond between two like atoms of a non-metal or metalloid to those atoms.", "Electrons between the atoms, as in an electride, count as an atom's unless the density has a maximum there.", "The values leave out spin–orbit coupling."], "values": {"mean_charges_e": {"Ca": 1.41, "Ir": -0.73, "Ga": 0.65, "P": -0.19}, "charges_of_unlike_sites_e": {"Ir1": -0.43, "Ir2": -0.45, "Ir3": -1.01, "P1": -0.3, "P2": -0.13}, "mean_basin_volumes_Å3": {"Ca": 12.2, "Ir": 20.4, "Ga": 12.2, "P": 15.1}}, "structure": {"cell": {"a": 4.063, "c": 9.909}, "sites": [["Ca", "2g", 0, 0.5, 0.2519], ["Ir", "1a", 0, 0, 0], ["Ir", "1b", 0.5, 0.5, 0], ["Ir", "2g", 0, 0.5, 0.6367], ["Ga", "1c", 0.5, 0.5, 0.5], ["P", "1d", 0, 0, 0.5], ["P", "2g", 0, 0.5, 0.8662]], "relaxed_in": "r²SCAN", "starting_structure": "a calculated one from the Alexandria database"}, "ground_state": {"method": "r²SCAN", "program": "our DFT code", "energy_above_hull_meV_per_atom": 67, "magnetic_order": "none"}, "run_times": {"this_property": ["Our DFT code, r²SCAN single point with Bader charges (10 atoms, 576 k-points): 49 s on 4 vCPUs (Intel Xeon)."]}}